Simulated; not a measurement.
{"formula": "La12In3Ga", "space_group": "P4/mmm", "property": "electric field gradients and quadrupole couplings", "method": {"name": "r²SCAN", "program": "dft", "known_error": "In our tests on 74 crystals, none a known magnet or with a U, 83 quadrupole couplings lay typically 10% from the measured ones, but small ones can be far off, and in four salts with nearly degenerate d orbitals Fe's Mössbauer splittings were mostly 1.6 to 3 times too large."}, "notes": ["The gradients are for atoms at rest. Vzz is the tensor's principal value of largest size. A coupling is the size of eQVzz/h, for the isotope's tabulated quadrupole moment Q (Stone, IAEA, INDC(NDS)-0833, 2021). A site's number counts its element's sites in the structure's order.", "Spin–orbit coupling is left out, which can move the gradients at and beside In. In our tests it moved some heavy elements' by next to nothing, and Bi's in Bi₂Se₃ by over half.", "The gradients are those of the magnetic state, whose order, uneven filling of the orbitals or slight distortion can give a site a gradient or an asymmetry that the structure's symmetry forbids. Where it makes a site's atoms differ, the largest is given. An NQR line leaves out the hyperfine field of that order, which would split it."], "caution": "The crystal's structure or ground state is in some doubt; see the notes after the results.", "values": {"sites": {"La1": {"Vzz_1e21_V_per_m2": 16.3, "asymmetry": 0.0, "isotope": "139La", "quadrupole_coupling_size_MHz": 81.0, "highest_NQR_line_MHz": 17.4}, "La2": {"Vzz_1e21_V_per_m2": 13.1, "asymmetry": 0.0, "isotope": "139La", "quadrupole_coupling_size_MHz": 65.1, "highest_NQR_line_MHz": 14.0}, "La3": {"Vzz_1e21_V_per_m2": 15.6, "asymmetry": 0.0, "isotope": "139La", "quadrupole_coupling_size_MHz": 77.7, "highest_NQR_line_MHz": 16.7}, "La4": {"Vzz_1e21_V_per_m2": 14.8, "asymmetry": 0.08, "isotope": "139La", "quadrupole_coupling_size_MHz": 73.8, "highest_NQR_line_MHz": 15.8}, "La5": {"Vzz_1e21_V_per_m2": 16.1, "asymmetry": 0.08, "isotope": "139La", "quadrupole_coupling_size_MHz": 80.3, "highest_NQR_line_MHz": 17.2}, "In1": {"Vzz_1e21_V_per_m2": 0.75, "asymmetry": 0.0, "isotope": "115In", "quadrupole_coupling_size_MHz": 14.1, "highest_NQR_line_MHz": 2.35}, "In2": {"Vzz_1e21_V_per_m2": 0.37, "asymmetry": 0.0, "isotope": "115In", "quadrupole_coupling_size_MHz": 6.92, "highest_NQR_line_MHz": 1.15}, "Ga": {"Vzz_1e21_V_per_m2": -1.03, "asymmetry": 0.0, "Vzz_axis": "along c", "isotope": "69Ga", "quadrupole_coupling_size_MHz": 4.25, "highest_NQR_line_MHz": 2.12}}}, "structure": {"cell": {"a": 5.046, "c": 20.157}, "sites": [["La", "1a", 0, 0, 0], ["La", "1b", 0, 0, 0.5], ["La", "2g", 0, 0, 0.2547], ["La", "4i", 0, 0.5, 0.1269], ["La", "4i", 0, 0.5, 0.3805], ["In", "1c", 0.5, 0.5, 0], ["In", "2h", 0.5, 0.5, 0.2532], ["Ga", "1d", 0.5, 0.5, 0.5]], "relaxed_in": "r²SCAN", "starting_structure": "a calculated one from the Alexandria database"}, "ground_state": {"method": "r²SCAN", "program": "dft", "energy_above_hull_meV_per_atom": 24, "magnetic_order": "ferromagnetic", "kind_of_order_is_decided_in_this_method": false}, "notes_on_the_results": {"notes": ["By Löwdin's projections, Ga's p orbital along the axis of Vzz holds 0.79 electrons, and the two across it 0.77 each on average. These counts move charge from anions to cations, so they compare only between sites with like neighbours, and to about 0.03 electron. In our tests an imbalance of under 0.2 electron followed the gradient poorly.", "At La1, La2, La3, La4, La5, In1 and In2, a coarser mesh of k-points may change the gradient by up to a quarter, or by 0.04 × 10²¹ V/m² where it is small.", "The remaining notes are on the crystal's structure and ground state.", "The magnetic order is undecided, since the lowest states are too close to rank with confidence. DFT often gives a metal weak moments that the real one lacks, so this one's may not be real."]}, "run_times": {"this_property": ["r²SCAN single point with electric field gradients, 2 runs (16 atoms, spin-polarised): 42 s (196 k-points) and 1.7 min (392 k-points) on 16 vCPUs (AMD EPYC).", "r²SCAN single point (16 atoms, 484 k-points, spin-polarised): 2.8 min on 16 vCPUs (Intel Xeon).", "Together these used 84 vCPU-minutes."]}}